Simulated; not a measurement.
{"formula": "BaSrS2", "space_group": "R3m", "property": "Bader charges", "method": {"name": "r²SCAN+rVV10, with Bader's analysis of the density", "program": "our DFT code", "known_error": "In our tests on over 100 crystals, our DFT code's and VASP's mean charges of an element differed by 0.01 e in the median, and by about 0.3 e at most, in perchlorates, where our DFT code's match a calculation with all the electrons."}, "notes": ["A Bader charge is not an oxidation state: in a salt it's usually smaller, and in an alloy it also counts how the atoms share the space.", "Our own script averages the atoms' charges, and gives any maximum of the density on a bond between two like atoms of a non-metal or metalloid to those atoms.", "The remaining notes are on the crystal's structure and ground state.", "The gap in r²SCAN+rVV10 is typically 20 to 30% too narrow, by our tests."], "caution": "The crystal's structure or ground state is in some doubt; see the notes after the results.", "values": {"mean_charges_e": {"Ba": 1.43, "Sr": 1.53, "S": -1.48}, "mean_basin_volumes_Å3": {"Ba": 27.9, "Sr": 19.1, "S": 35.8}}, "structure": {"cell": {"a": 4.28, "c": 22.439}, "sites": [["Ba", "3a", 0, 0, 0], ["Sr", "3a", 0, 0, 0.169], ["S", "3a", 0, 0, 0.5796], ["S", "3a", 0, 0, 0.7566]], "relaxed_in": "r²SCAN+rVV10", "starting_structure": "a calculated one from the Alexandria database"}, "ground_state": {"method": "r²SCAN+rVV10", "program": "our DFT code", "energy_above_hull_meV_per_atom": 85, "magnetic_order": "none"}, "notes_on_the_results": {"notes": ["The remaining notes are on the crystal's structure and ground state.", "Another structure of this formula, one from Alexandria in space group R-3m, lies 72 meV per atom below the crystal."]}, "run_times": {"this_property": ["Our DFT code, r²SCAN+rVV10 single point with Bader charges (4 atoms, 392 k-points): 15 s on 4 vCPUs (Intel Xeon)."]}}